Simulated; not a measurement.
{"formula": "Ba4TiN4", "space_group": "P-1", "property": "point defect", "of": {"defect": "La on Ba's site", "site": ["Ba", "2i", 0.2114, 0.005, 0.0617]}, "method": {"name": "HSE06 supercell at one k-point, with the atoms held where r²SCAN left them after a search in PBEsol, and corrected for its size", "program": "VASP 6.6.1, with our DFT code for the band gap and the permittivities, and pydefect 0.10.1 for the correction"}, "notes": ["Only the nearest neighbours are listed, so longer bonds may be left out.", "The remaining notes are on the crystal's structure and ground state.", "The gap in r²SCAN is typically 20 to 30% too narrow, by our tests."], "caution": "Some of these results are doubtful; see the notes after them.", "values": {"host_band_gap_eV": 1.67, "stable_charges": [1, 0], "transition_levels": [{"charges": "+1/0", "above_valence_band_eV": null, "below_conduction_band_eV": null}]}, "structure": {"cell": {"a": 6.716, "b": 6.79, "c": 9.646, "alpha": 72.2, "beta": 79.42, "gamma": 66}, "sites": [["Ba", "2i", 0.2114, 0.005, 0.0617], ["Ba", "2i", 0.2471, 0.7304, 0.4604], ["Ba", "2i", 0.2697, 0.0766, 0.6542], ["Ba", "2i", 0.2914, 0.5245, 0.8797], ["Ti", "2i", 0.2312, 0.3381, 0.2562], ["N", "2i", 0.035, 0.1746, 0.3177], ["N", "2i", 0.0755, 0.6388, 0.1373], ["N", "2i", 0.4004, 0.3141, 0.4113], ["N", "2i", 0.4591, 0.1807, 0.1267]], "relaxed_in": "r²SCAN", "starting_structure": "a calculated one from the Materials Project"}, "ground_state": {"method": "r²SCAN", "program": "our DFT code", "energy_above_hull_meV_per_atom": 44, "magnetic_order": "none"}, "notes_on_the_results": {"notes": ["Charges from +1 to −1 were calculated, in a supercell of 54 atoms whose images lie 10.7 Å apart. There, at one mean-value k-point, away from Γ, VASP relaxed twelve defect structures with PBEsol, and then, with r²SCAN, the best at each charge that the defect held. A relaxation stops, often at its first step in the second functional, once it is predicted to gain under 4 meV more in the first or 8 meV in the second, and that gain is counted. One that runs out of steps may have up to 50 meV left. The size correction (after Kumagai and Oba) uses a static permittivity of 21 to 31 by axis. Of three sites it is on the one that is lowest at a charge of +1, by 0.22 and 0.41 eV in PBEsol. Its other charges were started only there, and on another site its levels may differ. Of the four sites that Ba has, only three were calculated.", "VASP then ran HSE06 on two of the defect's structures and on the perfect cell, with the atoms held. Those are the states that were stable in r²SCAN or might become so, with any other spin that lay lowest in PBEsol but that neither of the two could hold, and the hybrid hasn't tested any other charge. The valence-band top is the perfect cell's highest level, moved by r²SCAN's step from its k-point to the true top, and the gap of 1.7 eV is HSE06's by our DFT code.", "A carrier is widely spread in the hybrid. In so small a cell its exchange with itself and the size correction then make its level too deep, so that isn't settled.", "As the Fermi level rises through the gap, the defect's charge goes from +1 to 0. (+1/0) isn't settled, and came out 1.38 eV above the valence-band top and 0.29 eV below the conduction-band bottom. No negative state was found to be stable in the gap.", "Counting from the valence-band top, the study from r²SCAN's energies, in the same gap, has (+1/0) shallow, about 0.015 eV from the conduction-band bottom by a hydrogen-like model.", "At a charge of +1, it has 5 N at 2.45 to 2.62 Å, where Ba had 5 N at 2.65 to 2.89 Å. At a charge of 0, with one unpaired electron and 52% of the atoms' spin on three Ba, it has 5 N at 2.44 to 2.59 Å, where Ba had 5 N at 2.65 to 2.89 Å.", "At a charge of 0 a carrier has a wide orbital, which in so small a cell gains up to 0.11 eV too much by exchange with itself, so it may be bound that much less.", "Where La has a partly filled d or f shell, its levels are less sure, since its structures and spins come from semilocal functionals, and a hybrid too can misplace such a shell. At a charge of −1 the extra electrons spread widely from each of the search's usual starting structures that settled in PBEsol, whose conduction band lies too low. So four distorted starting structures were relaxed again at a k-point where that band lies 0.08 eV higher. None gave a settled structure with those electrons localised in the gap. A DX centre isn't ruled out."], "on_the_method": {"known_error": "Twenty donors' levels were 0.13 eV from measured ones on average, but the eight deeper than 0.1 eV were 0.3 off and the worst 1.2."}}, "run_times": {"this_property": ["Our DFT code, r²SCAN single point (18 atoms, 24 k-points): 18 s on 4 vCPUs (Intel Xeon).", "Our DFT code, HSE06 single point with band energies (18 atoms, 48 k-points, bands at 1 k-point): 2.6 min on 32 vCPUs (Intel Xeon).", "Our DFT code, r²SCAN single point with band energies (18 atoms, 60 k-points, bands at 4 k-points): 10 s on 16 vCPUs (Intel Xeon).", "Our DFT code, r²SCAN DFPT Γ-point phonons, permittivity and Born charges with their ground state (18 atoms, 75 k-points, further k-points of its own for the field's response): 91 s on 16 vCPUs (AMD EPYC).", "pydefect, finite-size charge corrections, 12 runs: 2 to 4 s each on 4 vCPUs, summing to 35 s.", "Its runs, timed or not, include those on the perfect crystal, and the semilocal search for the defect's structures."]}}